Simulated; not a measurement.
{"formula": "Fe2P2O7", "space_group": "P2_1/c", "property": "Bader charges", "method": {"name": "r²SCAN+U (U = 2.5 eV on Fe), with Bader's analysis of the density", "program": "our DFT code", "known_error": "In our tests on over 100 crystals, our DFT code's and VASP's mean charges of an element differed by 0.01 e in the median, and by about 0.3 e at most, in perchlorates, where our DFT code's match a calculation with all the electrons."}, "notes": ["Sites are numbered by element in the order of the structure's list, and are given only where an element's atoms differ by 0.05 e or more.", "A Bader charge is not an oxidation state: in a salt it's usually smaller, and in an alloy it also counts how the atoms share the space.", "Our own script averages the atoms' charges, and gives any maximum of the density on a bond between two like atoms of a non-metal or metalloid to those atoms.", "The remaining notes are on the crystal's structure and ground state.", "In our tests on oxides, the gap in r²SCAN with a U missed measured ones by 0.5 eV on average, and was about as often too wide as too narrow.", "r²SCAN+U can choose the wrong magnetic order, or give one to a crystal that really has none."], "caution": "The crystal's structure or ground state is in some doubt; see the notes after the results.", "structure": {"cell": {"a": 4.509, "b": 9.991, "c": 5.459, "beta": 97.06}, "sites": [["Fe", "4e", 0.3853, 0.1568, 0.5992], ["P", "4e", 0.1444, 0.6104, 0.3452], ["O", "2a", 0, 0, 0], ["O", "4e", 0.1114, 0.2004, 0.2603], ["O", "4e", 0.288, 0.5381, 0.1432], ["O", "4e", 0.3793, 0.6812, 0.524]], "relaxed_in": "r²SCAN+U (U = 2.5 eV on Fe)", "starting_structure": "a measured one from the Crystallography Open Database"}, "values": {"mean_charges_e": {"Fe": 1.55, "P": 3.9, "O": -1.56}, "charges_of_unlike_sites_e": {"O1": -1.64, "O2": -1.54, "O3": -1.54, "O4": -1.55}, "mean_basin_volumes_Å3": {"Fe": 10.3, "P": 2.7, "O": 13.7}}, "ground_state": {"method": "r²SCAN+U", "program": "our DFT code", "energy_above_hull_meV_per_atom": 0, "magnetic_order": "antiferromagnetic"}, "notes_on_the_results": {"notes": ["The remaining notes are on the crystal's structure and ground state.", "Its volume ends 7% larger than in the measured structure from which it began, which is beyond the usual error."]}, "run_times": {"this_property": ["Our DFT code, r²SCAN+U single point with Bader charges (22 atoms, 168 k-points, spin-polarised): 67 s on 16 vCPUs (AMD EPYC)."]}}